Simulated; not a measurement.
{"formula": "Fr2MgZn3F12", "space_group": "R-3m", "property": "relaxed structure and formation energy", "method": {"name": "r²SCAN", "program": "dft", "known_error": "On oxides and halides in our tests, it missed measured formation enthalpies by 0.07 eV per atom and volumes by 1% on average."}, "notes": ["A learned potential took the relaxation's first steps, and DFT finished it. No distortion of lower symmetry was looked for, except any that an order of spins or orbitals brings, so the crystal may be unstable against one.", "The values with spin–orbit coupling rest on a further run, with no atom moved and the spins started along c. All the others leave it out.", "The hull is built from a list of measured and predicted phases of these elements, in the same method. Most of those were relaxed by a learned potential and then loosely by DFT, which in a few left the potential's cell as it was.", "The states at the Fermi level are averaged over about 0.1 eV.", "A label such as F1 counts that element's sites, in the structure's order.", "Our list of phases has no other structure of this formula, so none was compared.", "Nearly all the compounds of Fr from which the hull is built are copies of like elements' compounds, so a missing competing phase is likelier than usual.", "Francium has no stable isotope, so this crystal is radioactive.", "Without a U, r²SCAN can turn an insulating oxide or halide with moments into a metal.", "r²SCAN can give a metal moments that are too large, or that the real one lacks, and can choose the wrong order."], "structure": {"cell": {"a": 7.369, "c": 17.628}, "sites": [["Fr", "6c", 0, 0, 0.3742], ["Mg", "3a", 0, 0, 0], ["Zn", "9d", 0.5, 0, 0.5], ["F", "18h", 0.1277, 0.8723, 0.1881], ["F", "18h", 0.1299, 0.8701, 0.9387]], "relaxed_in": "r²SCAN", "before_relaxation": {"source": "a guess, made by putting other elements into another crystal's structure, with its cell estimated from like compounds, by learned potentials and a fit to DFT's volumes", "space_group": "R-3m", "cell": {"a": 7.391, "c": 17.729}, "sites": [["Fr", "6c", 0, 0, 0.3746], ["Mg", "3a", 0, 0, 0], ["Zn", "9d", 0.5, 0, 0.5], ["F", "18h", 0.1286, 0.8714, 0.187], ["F", "18h", 0.1323, 0.8677, 0.9398]]}}, "values": {"formation_energy_eV_per_atom": -2.655, "energy_above_hull_meV_per_atom": 0, "band_gap_eV": 0.0, "states_at_fermi_level_per_eV_per_atom": 0.27, "unenhanced_sommerfeld_coefficient_mJ_per_K2_per_mol_of_atoms": 0.65, "density_g_per_cm3": 5.38, "volume_Å3_per_atom": 15.35, "magnetic_order": "ferromagnetic", "kind_of_order_is_decided_in_this_method": true, "net_moment_μB_per_formula_unit": 2.0, "formation_energy_with_spin_orbit_eV_per_atom": -2.655, "band_gap_with_spin_orbit_eV": 0.0, "states_at_fermi_level_with_spin_orbit_per_eV_per_atom": 0.28, "dimensions_of_bonding": 3, "is_polar": false, "nearest_neighbours_Å": {"Zn–F": 1.92, "Mg–F": 1.98, "Fr–F": 3.16}, "neighbours": {"Fr": "18 F (6 at 3.16 to 3.21 and 12 at 3.66 to 3.73 Å)", "Mg": "6 F at 1.98 Å [MgF₆ octahedron, angles 87 to 93°]", "Zn": "6 F (2 at 1.92 and 4 at 1.96 Å) [ZnF₆ octahedron]", "F1": "2 Zn at 1.96 Å (139° apart) and 3 Fr (1 at 3.21, 1 at 3.66 and 1 at 3.69 Å)", "F2": "1 Zn at 1.92 Å, 1 Mg at 1.98 Å and 1 Fr at 3.16 Å"}, "shortest_distances_of_other_pairs_Å": {"Mg–Zn": 3.63, "Zn–Zn": 3.68}, "lowest_mixture_of_other_formulas": [{"formula": "FrZn3F9", "space_group": "P6/mmm", "share_of_atoms": 0.481, "formation_energy_eV_per_atom": -2.287, "structure_is_by_analogy": true}, {"formula": "Fr2ZnF5", "space_group": "P4/mmm", "share_of_atoms": 0.296, "formation_energy_eV_per_atom": -2.501, "structure_is_by_analogy": true}, {"formula": "MgF2", "space_group": "P4_2/mnm", "share_of_atoms": 0.167, "formation_energy_eV_per_atom": -3.835, "structure_is_from": "the Materials Project"}, {"formula": "ZnF2", "space_group": "P4_2/mnm", "share_of_atoms": 0.056, "formation_energy_eV_per_atom": -2.591, "structure_is_from": "the Materials Project"}], "energy_above_that_mixture_meV_per_atom": -30}, "notes_on_the_results": {"notes": ["Through its 6 F, Mg shares corners with 6 Zn. Through its 6 F, Zn shares corners with 2 Mg and 4 Zn (Zn–F–Zn 139°). That count leaves out Fr.", "The formation energy is relative to bcc Fr (a calculated form, as the solid has never been made), hcp Mg, hcp Zn and F₂ molecules.", "The relaxed crystal is itself among the listed phases, one built by analogy with a form of Cs₂MgZn₃F₁₂.", "Its Fermi level lies about 0.5 eV below a gap of about 5.8 eV, with 2 holes between them for every 18 atoms."]}, "run_times": {"relaxation_and_ground_state": ["The learned potential PET-MAD, first guess at the structure, which DFT may not use (18 atoms): 12 s on 4 vCPUs (AMD EPYC).", "r²SCAN single point, 3 runs (18 atoms): from 9 s (4×4×4 k-mesh, light settings) to 41 s (50 k-points, spin-polarised) on 4 vCPUs, summing to 74 s.", "r²SCAN single point, 9 runs (spin-polarised): from 20 s (18 atoms, 4×4×4 k-mesh, light settings) to 87 s (36 atoms, 32 k-points, light settings) on 16 vCPUs, summing to 6.4 min.", "r²SCAN relaxation (18 atoms, 5×5×5 k-mesh, spin-polarised, 6 steps): 44 s on 16 vCPUs (AMD EPYC).", "r²SCAN single point with band energies, 2 runs (18 atoms, 400 k-points, spin-polarised): 40 s (bands at 101 k-points) and 59 s (bands at 4 k-points) on 16 vCPUs.", "r²SCAN single point with density of states (18 atoms, 4×4×4 k-mesh, 8×8×8 k-mesh for the density of states, spin-polarised): 13 s on 16 vCPUs (AMD EPYC).", "r²SCAN+SOC single point with density of states (18 atoms, 4×4×4 k-mesh, 8×8×8 k-mesh for the density of states): 1.9 min on 16 vCPUs (AMD EPYC).", "Together these used 3.0 vCPU-hours."]}}